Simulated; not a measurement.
{"formula": "CaSO4", "space_group": "P2_1/c", "property": "Seebeck coefficient against doping and temperature", "of": {"carriers": "electrons"}, "method": {"name": "Boltzmann equation at a constant relaxation time, on r²SCAN's bands with spin–orbit coupling", "program": "The DFT code and BoltzTraP2 26.3.1", "known_error": "In our only tests with gaps over 1 eV in r²SCAN, on three oxides and TiCoSb, whose gaps reach 2.2 eV, it fell short of all 14 measured coefficients, typically by a third."}, "notes": ["BoltzTraP2 interpolated the bands from 162 k-points that symmetry leaves distinct, and misses further points near the edges by about 1 meV.", "Each mass is that of one parabolic band with as many electrons and the same conductivity or Seebeck coefficient.", "The values without an axis are for grains of all orientations side by side. In so low a symmetry the axes are the conductivity's principal ones, which are found anew at each doping and temperature.", "While one sign of carrier conducts, the coefficient depends on how the relaxation time changes with energy, and not on its length. The second set of values has scattering in proportion to the density of states, which in doped crystals missed measurements by more, nearly always falling short, and sometimes had the wrong sign.", "The highest power factor is sought among the dopings of 10¹⁷ to 10²¹ per cm³ that give the coefficient the carriers' own sign, and leave the Fermi level within 0.5 eV of the gap.", "Doping only moves the Fermi level in the static crystal's bands, which is crude at 10²¹ per cm³. Phonon drag and polarons are left out, and whether the crystal can be so doped or so heated isn't calculated.", "The remaining notes are on the crystal's structure and ground state.", "A real form can lie above another if it is made at high pressure or temperature. DFT can also misrank two forms, as r²SCAN puts rutile above anatase, and hcp Co above bcc.", "The gap in r²SCAN is typically 20 to 30% too narrow, by our tests."], "structure": {"cell": {"a": 6.357, "b": 6.893, "c": 8.092, "beta": 126.53}, "sites": [["Ca", "4e", 0.1847, 0.1555, 0.2809], ["S", "4e", 0.3104, 0.662, 0.1965], ["O", "4e", 0.1306, 0.6678, 0.6205], ["O", "4e", 0.1944, 0.5096, 0.2481], ["O", "4e", 0.3329, 0.6011, 0.0324], ["O", "4e", 0.4214, 0.2096, 0.1253]], "relaxed_in": "r²SCAN", "starting_structure": "a calculated one from the Materials Project"}, "values": {"net_doping_per_cm3": [1e+18, 1e+19, 1e+20, 1e+21], "seebeck_coefficient_microvolt_per_K": {"300 K": [-409, -218, -73, -29], "600 K": [-501, -306, -132, -50], "900 K": [-569, -372, -191, -81]}, "seebeck_coefficient_with_scattering_by_density_of_states_microvolt_per_K": {"300 K": [-359, -174, -47, 102], "600 K": [-451, -256, -92, 48], "900 K": [-512, -316, -136, 8]}, "seebeck_coefficient_by_axis_microvolt_per_K": {"best conducting": {"300 K": [-410, -218, -73, -41], "600 K": [-502, -306, -133, -62], "900 K": [-570, -373, -192, -92]}, "second": {"300 K": [-409, -217, -72, -26], "600 K": [-501, -305, -132, -49], "900 K": [-571, -374, -194, -80]}, "third": {"300 K": [-409, -218, -73, -18], "600 K": [-501, -305, -131, -37], "900 K": [-566, -370, -187, -68]}}, "conductivity_over_relaxation_time_1e18_per_ohm_m_s": {"300 K": [0.053, 0.53, 5.0, 24], "600 K": [0.051, 0.51, 4.8, 21], "900 K": [0.041, 0.41, 3.6, 17]}, "conductivity_over_relaxation_time_by_axis_1e18_per_ohm_m_s": {"best conducting": {"300 K": [0.055, 0.54, 5.2, 26], "600 K": [0.052, 0.52, 5.0, 22], "900 K": [0.043, 0.42, 3.8, 18]}, "second": {"300 K": [0.054, 0.54, 5.1, 25], "600 K": [0.051, 0.51, 4.8, 22], "900 K": [0.042, 0.41, 3.7, 17]}, "third": {"300 K": [0.051, 0.51, 4.8, 22], "600 K": [0.049, 0.48, 4.6, 19], "900 K": [0.039, 0.39, 3.4, 15]}}, "fermi_level_above_the_conduction_band_bottom_eV": {"300 K": [-0.06, 0.01, 0.14, 0.44], "600 K": [-0.17, -0.05, 0.12, 0.38], "900 K": [-0.32, -0.14, 0.07, 0.32]}, "conductivity_mass_in_electron_masses": {"300 K": [0.53, 0.53, 0.56, 1.2], "600 K": [0.55, 0.56, 0.59, 1.4], "900 K": [0.69, 0.69, 0.77, 1.7]}, "seebeck_mass_in_electron_masses": {"300 K": [0.52, 0.52, 0.54, 0.96], "600 K": [0.53, 0.53, 0.55, 0.84], "900 K": [0.6, 0.6, 0.64, 0.93]}, "highest_power_factor_over_relaxation_time_1e10_W_per_m_K2_s": {"300 K": 2.9, "600 K": 8.4, "900 K": 14}, "doping_at_that_power_factor_per_cm3": {"300 K": 3e+19, "600 K": 1e+20, "900 K": 2e+20}, "seebeck_coefficient_at_that_power_factor_microvolt_per_K": {"300 K": -136, "600 K": -132, "900 K": -148}, "gap_of_these_bands_eV": 7.04}, "ground_state": {"method": "r²SCAN", "program": "dft", "energy_above_hull_meV_per_atom": 14, "magnetic_order": "none"}, "notes_on_the_results": {"notes": ["The bands have a gap of 7.04 eV, against a gap of 7.04 eV without spin–orbit coupling.", "Within 0.3 eV of their bottom, the conduction bands have minima at Γ (one valley).", "The remaining notes are on the crystal's structure and ground state.", "The crystal lies 14 meV per atom above another structure of this formula, a measured one (COD 9017811) in space group Cmcm."]}, "run_times": {"this_property": ["r²SCAN+SOC single point with band energies, 3 runs (24 atoms, 36 k-points): from 24 s (bands at 40 k-points) to 89 s (bands at 96 k-points) on 16 vCPUs, summing to 2.5 min.", "BoltzTraP2, band interpolation and Boltzmann transport (24 atoms, 24 bands, 162 irreducible k-points): 7 s on 4 vCPUs (Intel Xeon).", "BoltzTraP2, band interpolation and search for valleys (24 atoms, 24 bands, 162 irreducible k-points): 3 s on 4 vCPUs (Intel Xeon).", "Together these used 40 vCPU-minutes."]}}